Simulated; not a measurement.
{"series": "Responses to fields and strains: HfO2 with 2 Si on cation sites and 2 X on cation sites, in a cell of 32 formula units, stress-free", "what_changes": "the element X", "about": "These values are gathered from the members' own records, and the series may have further members that aren't given here. A pair of members is compared in the methods that have both. The methods disagree on it if two put it in opposite orders, each by more than any stated margin, and it's otherwise too close to tell if one is within that margin. Signs are counted likewise. A percentage is null where the mean size is within the margin. Agreement between methods doesn't show that they're right.", "quantities": [{"quantity": "the polar phase's mean static permittivity", "methods_and_checks": ["DFT, for one domain at 0 K, from structures that the learned potential PET-MAD proposed. Each functional has its own relaxations. Against measurements, the static permittivity of stress-free cells in r²SCAN+rVV10 had errors of −31 to +145% (8 values) in HfO2 and its alloys and −11 to +27% (6 values) in ZrO2 and its alloys."], "members": [{"member": "Ce", "r²SCAN+rVV10": 24.3, "PBEsol": 25.4, "LDA": 23.7}, {"member": "Ti", "note": "In every method the polar cell lies 26 to 42% of the way from the pure phase to the tetragonal phase, so its piezoelectric constants can be far from an undistorted one's. In HSE06 the polar cell would deform if it were wholly free, so its permittivity is only that of a held cell.", "r²SCAN+rVV10": 26.1, "r²SCAN": 28.3, "PBEsol": 27.1, "LDA": 27.4}, {"member": "Sn", "note": "In every method the polar cell lies 26 to 37% of the way from the pure phase to the tetragonal phase, so its piezoelectric constants can be far from an undistorted one's.", "r²SCAN+rVV10": 24.5, "r²SCAN": 26.3, "PBEsol": 25.3, "LDA": 24.5}]}, {"quantity": "the polar phase's e33, in C/m²", "methods_and_checks": ["DFT, for one domain at 0 K, from structures that the learned potential PET-MAD proposed. Each functional has its own relaxations. Signs are for an axis along the polarisation, as counted from the fluorite structure. This quantity wasn't checked against measurements in HfO2 or ZrO2."], "members": [{"member": "Ce", "r²SCAN+rVV10": -2.07, "PBEsol": -1.95, "LDA": -1.87}, {"member": "Ti", "note": "In every method the polar cell lies 26 to 42% of the way from the pure phase to the tetragonal phase, so its piezoelectric constants can be far from an undistorted one's. In HSE06 the polar cell would deform if it were wholly free.", "r²SCAN+rVV10": -2.4, "r²SCAN": -2.97, "PBEsol": -2.13, "LDA": -2.26}, {"member": "Sn", "note": "In every method the polar cell lies 26 to 37% of the way from the pure phase to the tetragonal phase, so its piezoelectric constants can be far from an undistorted one's.", "r²SCAN+rVV10": -2.37, "r²SCAN": -2.66, "PBEsol": -2.22, "LDA": -2.12}], "agreement": {"margin": 0.015, "all methods": {"on_each_member's_sign": {"agree": 3, "disagree": 0}, "on_each_pair's_order": {"agree": 2, "disagree": 1}}, "PBEsol against r²SCAN+rVV10": {"on_each_member's_sign": {"agree": 3, "disagree": 0}, "on_each_pair's_order": {"agree": 2, "disagree": 1}, "mean_difference": 0.18, "mean_absolute_difference_as_percent_of_the_mean_size": 7.9, "mean_absolute_difference_in_changes_between_members_as_percent_of_their_mean_size": 45.5}, "LDA against r²SCAN+rVV10": {"on_each_member's_sign": {"agree": 3, "disagree": 0}, "on_each_pair's_order": {"agree": 3, "disagree": 0}, "mean_difference": 0.197, "mean_absolute_difference_as_percent_of_the_mean_size": 8.6, "mean_absolute_difference_in_changes_between_members_as_percent_of_their_mean_size": 33.3}, "r²SCAN against r²SCAN+rVV10": {"on_each_member's_sign": {"agree": 2, "disagree": 0}, "on_each_pair's_order": {"agree": 1, "disagree": 0}, "mean_difference": -0.43, "mean_absolute_difference_as_percent_of_the_mean_size": 18.0, "mean_absolute_difference_in_changes_between_members_as_percent_of_their_mean_size": 933.3}}}, {"quantity": "the polar phase's d33 with its plane clamped, in pm/V", "methods_and_checks": ["DFT, for one domain at 0 K, from structures that the learned potential PET-MAD proposed. Each functional has its own relaxations. Signs are for an axis along the polarisation, as counted from the fluorite structure. This quantity wasn't checked against measurements in HfO2 or ZrO2."], "members": [{"member": "Ce", "r²SCAN+rVV10": -6.04, "PBEsol": -5.88, "LDA": -5.37}, {"member": "Ti", "note": "In every method the polar cell lies 26 to 42% of the way from the pure phase to the tetragonal phase, so its piezoelectric constants can be far from an undistorted one's. In HSE06 the polar cell would deform if it were wholly free. The polar phase's softest strain has a modulus of 24 GPa in r²SCAN+rVV10, 24 GPa in r²SCAN, 20 GPa in PBEsol and 21 GPa in LDA, so the constants d that involve it are uncertain.", "r²SCAN+rVV10": -7.4, "r²SCAN": -8.75, "PBEsol": -6.97, "LDA": -6.89}, {"member": "Sn", "note": "In every method the polar cell lies 26 to 37% of the way from the pure phase to the tetragonal phase, so its piezoelectric constants can be far from an undistorted one's. The polar phase's softest strain has a modulus of 20 GPa in r²SCAN+rVV10, 17 GPa in r²SCAN, 14 GPa in PBEsol and 26 GPa in LDA, so the constants d that involve it are uncertain.", "r²SCAN+rVV10": -8.14, "r²SCAN": -8.11, "PBEsol": -8.55, "LDA": -6.44}], "agreement": {"margin": 0.05, "all methods": {"on_each_member's_sign": {"agree": 3, "disagree": 0}, "on_each_pair's_order": {"agree": 2, "disagree": 1}}, "PBEsol against r²SCAN+rVV10": {"on_each_member's_sign": {"agree": 3, "disagree": 0}, "on_each_pair's_order": {"agree": 3, "disagree": 0}, "mean_difference": 0.06, "mean_absolute_difference_as_percent_of_the_mean_size": 4.6, "mean_absolute_difference_in_changes_between_members_as_percent_of_their_mean_size": 40.0}, "LDA against r²SCAN+rVV10": {"on_each_member's_sign": {"agree": 3, "disagree": 0}, "on_each_pair's_order": {"agree": 2, "disagree": 1}, "mean_difference": 0.96, "mean_absolute_difference_as_percent_of_the_mean_size": 13.3, "mean_absolute_difference_in_changes_between_members_as_percent_of_their_mean_size": 56.7}, "r²SCAN against r²SCAN+rVV10": {"on_each_member's_sign": {"agree": 2, "disagree": 0}, "on_each_pair's_order": {"agree": 0, "disagree": 1}, "mean_difference": -0.66, "mean_absolute_difference_as_percent_of_the_mean_size": 8.9, "mean_absolute_difference_in_changes_between_members_as_percent_of_their_mean_size": 186.5}}}, {"quantity": "the tetragonal phase's mean static permittivity", "methods_and_checks": ["DFT, for one domain at 0 K, from structures that the learned potential PET-MAD proposed. Each functional has its own relaxations. Against measurements, the static permittivity of stress-free cells in r²SCAN+rVV10 had errors of −31 to +145% (8 values) in HfO2 and its alloys and −11 to +27% (6 values) in ZrO2 and its alloys."], "members": [{"member": "Ce", "note": "In every method the tetragonal cell has distorted with the cell's own period, and only 43 to 54% of the Hf and Zr that could have eight bonds keep them. That can halve its permittivity. In r²SCAN+rVV10 the tetragonal cell would deform if it were wholly free, so its permittivity is only that of a held cell. The other methods weren't tested for that. The tetragonal phase's ions don't respond linearly to fields of ±1 MV/cm in r²SCAN+rVV10, so its linear values may hold only for much smaller ones.", "PBEsol": 50.5, "LDA": 35.9, "HSE06": 36.2}, {"member": "Ti", "note": "In every method the tetragonal cell has distorted with the cell's own period, and only 46 to 57% of the Hf and Zr that could have eight bonds keep them. That can halve its permittivity. In r²SCAN+rVV10 the tetragonal cell would deform if it were wholly free, so its permittivity is only that of a held cell. The other methods weren't tested for that.", "PBEsol": 50.6, "LDA": 52.1, "HSE06": 38.5}, {"member": "Sn", "note": "In every method the tetragonal cell has distorted with the cell's own period, and only 21 to 54% of the Hf and Zr that could have eight bonds keep them. That can halve its permittivity.", "r²SCAN+rVV10": 31.2, "r²SCAN": 22.4, "PBEsol": 23.1, "LDA": 34.2, "HSE06": 21.1}]}, {"quantity": "the monoclinic phase's mean static permittivity", "methods_and_checks": ["DFT, for one domain at 0 K, from structures that the learned potential PET-MAD proposed. Each functional has its own relaxations. Against measurements, the static permittivity of stress-free cells in r²SCAN+rVV10 had errors of −31 to +145% (8 values) in HfO2 and its alloys and −11 to +27% (6 values) in ZrO2 and its alloys."], "members": [{"member": "Ce", "r²SCAN+rVV10": 18.2, "r²SCAN": 18.5, "PBEsol": 18.8, "LDA": 18.5, "HSE06": 17.8}, {"member": "Ti", "note": "In HSE06 the monoclinic cell lies 30% of the way from the pure phase to the tetragonal phase, so its permittivity can be far from an undistorted one's. Of two searches for the stress-free monoclinic phase, before any neutral vacancy was added, the less distorted cell was kept, which lay 18% of the way to another phase or variant. The other, at 31%, was 5 meV per formula unit lower in r²SCAN+rVV10.", "r²SCAN+rVV10": 19.2, "r²SCAN": 19.6, "PBEsol": 20.1, "LDA": 18.9, "HSE06": 18.6}, {"member": "Sn", "r²SCAN+rVV10": 17.4, "r²SCAN": 17.6, "PBEsol": 18.5, "LDA": 17.8, "HSE06": 17.2}], "agreement": {"margin": 0.2, "all methods": {"on_each_member's_sign": {"agree": 3, "disagree": 0}, "on_each_pair's_order": {"agree": 3, "disagree": 0}}, "r²SCAN against r²SCAN+rVV10": {"on_each_member's_sign": {"agree": 3, "disagree": 0}, "on_each_pair's_order": {"agree": 3, "disagree": 0}, "mean_difference": 0.3, "mean_absolute_difference_as_percent_of_the_mean_size": 1.6, "mean_absolute_difference_in_changes_between_members_as_percent_of_their_mean_size": 11.1}, "PBEsol against r²SCAN+rVV10": {"on_each_member's_sign": {"agree": 3, "disagree": 0}, "on_each_pair's_order": {"agree": 3, "disagree": 0}, "mean_difference": 0.867, "mean_absolute_difference_as_percent_of_the_mean_size": 4.7, "mean_absolute_difference_in_changes_between_members_as_percent_of_their_mean_size": 27.8}, "LDA against r²SCAN+rVV10": {"on_each_member's_sign": {"agree": 3, "disagree": 0}, "on_each_pair's_order": {"agree": 3, "disagree": 0}, "mean_difference": 0.133, "mean_absolute_difference_as_percent_of_the_mean_size": 1.8, "mean_absolute_difference_in_changes_between_members_as_percent_of_their_mean_size": 38.9}, "HSE06 against r²SCAN+rVV10": {"on_each_member's_sign": {"agree": 3, "disagree": 0}, "on_each_pair's_order": {"agree": 3, "disagree": 0}, "mean_difference": -0.4, "mean_absolute_difference_as_percent_of_the_mean_size": 2.2, "mean_absolute_difference_in_changes_between_members_as_percent_of_their_mean_size": 22.2}}}]}